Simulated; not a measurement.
{"formula": "Ca2Pd3Bi2", "space_group": "C2/m", "property": "electric field gradients and quadrupole couplings", "method": {"name": "r²SCAN", "program": "our DFT code", "known_error": "In our tests on 74 crystals, 83 quadrupole couplings of various elements lay typically 10% from the measured ones, and within 25% four times in five, though small ones can be far off."}, "notes": ["The gradients are for atoms at rest. Vzz is the tensor's principal value of largest size. A coupling is the size of eQVzz/h, for the isotope's tabulated quadrupole moment Q (Stone, IAEA, INDC(NDS)-0833, 2021, and for Bi arXiv:2503.19488). A site's number counts its element's sites in the structure's order. The gradients are calculated with harder PAW data than usual, which can change the gradients at elements other than Bi by about a tenth.", "Spin–orbit coupling is left out, which can move the gradients at and beside Bi. In our tests it moved some heavy elements' by next to nothing, and Bi's in Bi₂Se₃ by over half."], "caution": "Some of these results are doubtful; see the notes after them.", "structure": {"cell": {"a": 11.253, "b": 4.401, "c": 7.066, "beta": 112.74}, "sites": [["Ca", "4i", 0.3742, 0, 0.2526], ["Pd", "2a", 0, 0, 0], ["Pd", "4i", 0.1024, 0, 0.431], ["Bi", "4i", 0.3443, 0, 0.7654]], "relaxed_in": "r²SCAN", "starting_structure": "a calculated one from the Alexandria database"}, "values": {"sites": {"Ca": {"Vzz_1e21_V_per_m2": -1.3, "asymmetry": 0.88, "isotope": "43Ca", "quadrupole_coupling_size_MHz": 1.28, "highest_NQR_line_MHz": 0.252}, "Pd1": {"Vzz_1e21_V_per_m2": -5.89, "asymmetry": 0.59, "isotope": "105Pd", "quadrupole_coupling_size_MHz": 94.0, "highest_NQR_line_MHz": 26.6}, "Pd2": {"Vzz_1e21_V_per_m2": -3.77, "asymmetry": 0.61, "isotope": "105Pd", "quadrupole_coupling_size_MHz": 60.2, "highest_NQR_line_MHz": 17.0}, "Bi": {"Vzz_1e21_V_per_m2": -31.2, "asymmetry": 0.81, "Vzz_axis": "at 55° to its shortest bond (to Pd)", "isotope": "209Bi", "quadrupole_coupling_size_MHz": 319, "highest_NQR_line_MHz": 50.1}}}, "ground_state": {"method": "r²SCAN", "program": "our DFT code", "energy_above_hull_meV_per_atom": 72, "magnetic_order": "none"}, "notes_on_the_results": {"notes": ["By Löwdin's projections, Bi's p orbital along the axis of Vzz holds 1.33 electrons, and the two across it 1.15 each on average. These counts move charge from anions to cations, so they compare only between sites with like neighbours, and to about 0.03 electron. In our tests an imbalance of under 0.2 electron followed the gradient poorly.", "The gradient at Pd1 and Pd2 is what is left of large parts that cancel. In our repeats of gradients over 0.3 × 10²¹ V/m² that passed our other checks, our DFT code's and VASP's sizes differed by over a quarter at 3 of 36 sites of Pd and 12 of 55 of Pt.", "At Ca, Pd1 and Pd2, a coarser mesh of k-points may change the gradient by up to a quarter, or by 0.04 × 10²¹ V/m² where it is small.", "Where the asymmetry is near 1, Vzz's sign and axis say little."]}, "run_times": {"this_property": ["Our DFT code, r²SCAN single point with electric field gradients, 2 runs (7 atoms, 800 eV cutoff): 44 s (1,323 k-points) and 73 s (2,400 k-points) on 16 vCPUs (AMD EPYC).", "Our DFT code, r²SCAN single point (7 atoms, 525 k-points): 42 s on 4 vCPUs (AMD EPYC).", "Together these used 34 vCPU-minutes."]}}